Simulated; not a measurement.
{"formula": "PdZrF6", "space_group": "P-31c", "property": "band gap", "method": {"name": "HSE06, without phonons or spin–orbit coupling", "program": "dft", "known_error": "In our one test on a magnet of a 4d or 5d metal HSE06's gap was about 2 eV wider than the measured one, and in 44 magnetic insulators of 3d metals it missed by 0.7 eV on average."}, "notes": ["Whether the gap is direct is judged in the zone of the magnetic cell, which is twice as large as the crystal's primitive cell and folds its bands.", "Excitations within a partly filled d shell can absorb light far below this gap.", "The remaining notes are on the crystal's structure and ground state.", "r²SCAN can choose the wrong magnetic order, or give one to a crystal that really has none."], "values": {"band_gap_eV": 4.36, "gap_type": "direct", "least_direct_gap_eV": 4.36}, "structure": {"cell": {"a": 5.169, "c": 10.053}, "sites": [["Pd", "2c", "1/3", "2/3", 0.25], ["Zr", "2b", 0, 0, 0], ["F", "12i", 0.0135, 0.3226, 0.1181]], "relaxed_in": "r²SCAN", "starting_structure": "a calculated one from the Alexandria database"}, "ground_state": {"method": "r²SCAN", "program": "dft", "energy_above_hull_meV_per_atom": 47, "band_gap_eV": 2.55, "magnetic_order": "antiferromagnetic"}, "notes_on_the_results": {"notes": ["The remaining notes are on the crystal's structure and ground state.", "Another structure of this formula, one from the Materials Project in space group R-3, lies 7 meV per atom below the crystal."]}, "run_times": {"this_property": ["HSE06 single point with band energies (32 atoms, 16 k-points, bands at 9 k-points, spin-polarised): 2.5 min on 16 vCPUs (AMD EPYC)."]}}